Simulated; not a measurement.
{"material": "amorphous Al₆₄Zn₃₆ oxide", "family": "silicate glasses and oxynitrides", "design": {"base": "Al", "second": "Zn", "second_percent": 36, "third": null, "third_percent": 0, "fourth": null, "fourth_percent": 0, "nitrogen": 0}, "nominal_atomic_percent": {"Al": 27.59, "O": 56.9, "Zn": 15.52}, "method": "The learned potential PET-MAD-S 1.6 cooled 6 melts of about 101 atoms (starting temperature 2800 to 3400 K) at 62 to 75 K/ps, with its pressure corrected to DFT's, to 45% of their starting temperature, and then to 300 K in a few ps. r²SCAN+rVV10 then relaxed each glass's atoms and volume at 0 K. Springs kept the hot anions from pairing. So fast a quench leaves more disorder than a real glass has, and the composition may really crystallise or unmix. VASP then calculated the cells in r²SCAN+rVV10 at one k-point, without spin. A cell counts as relaxed if no force is over 0.15 eV/Å. A learned potential proposes how the ions follow a strain or a field, and directions in which it slides are pinned. That can leave one cell's modulus a fifth too high. The moduli are Voigt's averages, an upper bound. Neighbours are counted within 1.32 times the cation's usual distance to its three nearest anions, and their means are over the cations. The mean bond length averages each kind of bond's median. The formation energy is from the elements' crystals and molecules, whose runs had their own cutoff and k-meshes, with no correction. The electrons' responses are plain r²SCAN's. The spectrum is of independent electrons on a finer mesh, with the empty bands raised by HSE06's shift. Tauc's line is fitted where α is 30,000 to 200,000 per cm, and no gap is given where it ends well below the cells' lowest transitions. The index is at 633 nm, from ε∞ in a finite field, with that spectrum's dispersion.", "check_against_measurements": {"summary": "Against measurements on dense films and bulk glasses of oxides and oxynitrides, this method's mean error, and its root-mean-square error in a change, were: density 1% low and 5% (45 cases); Young's modulus 18% low and 21% (29 cases); index 1% high and 3% (34 cases); dielectric constant κ 3% low and 37% (76 cases); Tauc gap 13% low and 23% (31 cases, and 1 with no value). Over amorphous materials of all sorts, they were 1% high and 2% for 50 bond lengths, and 1% high and 13% for 53 coordination numbers. No formation energy or thermal conductivity was compared.", "properties": {"density": {"bar": "met", "least_change_taken_as_resolved": "12%"}, "Young's modulus": {"bar": "missed, with an error in a change of 21% (23% among films), against a bar of 11% and 64% for predicting no change", "least_change_taken_as_resolved": "26%"}, "refractive index": {"bar": "missed, with an error in a change of 4.1% among films, against a bar of 3.5% and 19% for predicting no change", "least_change_taken_as_resolved": "7%"}, "dielectric constant κ": {"bar": "missed, with an error in a change of 37% (45% among films), against a bar of 15% and 90% for predicting no change", "least_change_taken_as_resolved": "45%"}, "Tauc gap": {"bar": "missed, with an error in a change of 23%, against a bar of 9% and 39% for predicting no change", "least_change_taken_as_resolved": "26%"}, "mean bond length": {"bar": "missed, with an error in a change of 2.7% among films, against a bar of 2% and 22% for predicting no change", "least_change_taken_as_resolved": "4%"}, "mean coordination number": {"bar": "missed, with an error in a change of 13% (15% among films), against a bar of 10% and 69% for predicting no change", "least_change_taken_as_resolved": "17%"}}}, "density_g_per_cm3": {"mean": 3.836, "standard_error": 0.03, "cells": 6}, "youngs_modulus_gpa": {"mean": 115.505, "standard_error": 2.533, "cells": 6}, "refractive_index": {"mean": 1.75, "standard_error": 0.008, "cells": 4}, "static_dielectric_constant": {"mean": 9.392, "standard_error": 0.352, "cells": 4}, "mean_coordination": {"mean": 4.271, "standard_error": 0.037, "cells": 6}, "mean_bond_length_angstrom": {"mean": 1.855, "standard_error": 0.005, "cells": 6}, "formation_energy_ev_per_atom": {"mean": -2.702, "standard_error": 0.01, "cells": 6}, "reuss_lower_bound_on_youngs_modulus_gpa": 106.423, "neighbours": {"Al": {"O": {"number": 4.268, "median_distance_angstrom": 1.78}}, "O": {"Al": {"number": 2.072, "median_distance_angstrom": 1.78}, "Zn": {"number": 1.162, "median_distance_angstrom": 1.989}}, "Zn": {"O": {"number": 4.277, "median_distance_angstrom": 1.989}}}, "notes_on_the_results": {"remarks": ["HSE06's highest filled and lowest empty levels at Γ, which may be a defect's, lie 3.99, 4.19, 3.69, 4.19 eV apart in the cells. It puts the six levels on each side of the gap 1.27 eV further apart, on average, than r²SCAN does.", "No Tauc gap is given, since the fitted line ends below the cells' lowest transitions.", "The cells' own indices are 1.736, 1.755, 1.738, 1.769, and those cells' mean density is 3.852 g/cm³."]}, "run_times": ["melt and quench on the learned potential PET-MAD-S 1.6 (with VASP's single points, to correct its pressure), 4 runs (102 atoms): 1,762 to 5,960 s each on 16 vCPUs (AMD EPYC, Intel Xeon).", "r²SCAN+rVV10 relaxation in VASP, 6 runs (100 to 102 atoms): 433 to 1,512 s each on 16 vCPUs (AMD EPYC, Intel Xeon).", "r²SCAN response to a field in VASP, 4 runs (100 to 102 atoms): 784 to 1,799 s each on 16 vCPUs (AMD EPYC, Intel Xeon).", "r²SCAN+rVV10 force constants in VASP, 4 runs (100 to 102 atoms): 1,095 to 1,668 s each on 16 vCPUs (AMD EPYC, Intel Xeon).", "r²SCAN+rVV10 elastic constants in VASP, 6 runs (100 to 102 atoms): 1,313 to 2,678 s each on 16 vCPUs (AMD EPYC, Intel Xeon).", "HSE06 levels in VASP, 4 runs (100 to 102 atoms): 151 to 302 s each on 16 vCPUs (AMD EPYC, Intel Xeon).", "r²SCAN optical spectrum in VASP, 4 runs (100 to 102 atoms): 692 to 1,859 s each on 16 vCPUs (AMD EPYC, Intel Xeon).", "melt and quench on the learned potential PET-MAD-S 1.6 (with VASP's single points, to correct its pressure), 2 runs (100 atoms): 5,817 to 6,513 s each on 4 vCPUs (AMD EPYC)."]}